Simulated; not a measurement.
{"formula": "BaGeAs2", "space_group": "C2/c", "property": "refractive index and optical absorption", "method": {"name": "r²SCAN+rVV10 by independent particles, moved to HSE06's gap, without excitons, local fields, phonons or spin–orbit coupling", "program": "dft", "known_error": "In our tests on 54 crystals with direct gaps over 1.2 eV, it missed the refractive index measured below the gap by 3% on average, while Abbe numbers were about a quarter too high, and absorption near the edge was often only half the measured."}, "notes": ["The onsets share the error of HSE06's gap. In our tests on 150 semiconductors to which it gave 1 to 4 eV, HSE06 missed the measured gap by 0.3 eV on average, and was up to about 1 eV too narrow in ionic ones."], "caution": "Some of these results are doubtful; see the notes after them.", "structure": {"cell": {"a": 10.971, "b": 10.974, "c": 15.217, "beta": 100.25}, "sites": [["Ba", "8f", 0.029, 0.1802, 0.3987], ["Ba", "8f", 0.2112, 0.4433, 0.1156], ["Ge", "8f", 0.1031, 0.1873, 0.6627], ["Ge", "8f", 0.1461, 0.4378, 0.8329], ["As", "4e", 0, 0.4177, 0.25], ["As", "4e", 0, 0.95, 0.25], ["As", "8f", 0.0404, 0.3221, 0.9333], ["As", "8f", 0.1987, 0.0529, 0.566], ["As", "8f", 0.2343, 0.1905, 0.251]], "relaxed_in": "r²SCAN+rVV10", "starting_structure": "a calculated one from the Alexandria database"}, "values": {"refractive_index_at_long_wavelengths": 3.2, "electronic_permittivity": 10.3, "refractive_index_at_589_nm": 4.05, "refractive_index_at_589_nm_by_polarisation": {"nearly perpendicular to the ab plane": 3.8, "at 6° from a": 4.16, "along b": 4.18}, "birefringence_at_long_wavelengths": 0.064, "birefringence_at_589_nm": 0.381, "abbe_number": null, "onset_of_direct_absorption_at_1_per_μm_eV": 1.54, "onset_above_band_gap_eV": 0.34, "onset_of_direct_absorption_at_10_per_μm_eV": 2.05, "direct_absorption_at_589_nm_per_μm": 14, "efficiency_of_an_ideal_solar_cell_0.5_μm_thick_by_direct_absorption_percent": 25.0}, "ground_state": {"method": "r²SCAN+rVV10", "program": "dft", "energy_above_hull_meV_per_atom": 19, "magnetic_order": "none"}, "notes_on_the_results": {"notes": ["Every transition is moved up by 0.33 eV, which makes the least direct gap 1.25 eV, as in HSE06. The band gap in HSE06 is 1.20 eV, and without phonons nothing is absorbed between the two.", "The transition across r²SCAN+rVV10's least direct gap, at Γ, is weak: its Kane energy 2|p|²/m is 0.02 eV, as a mean over polarisations. Several states lie at each end, and the Kane energy is summed over those at one end. The first transition at that point whose mean Kane energy is 1 eV or more lies 0.20 eV higher.", "Some polarisation reaches 1 per μm at 1.51 eV, and at 1.62 eV all of them do, a spread of 0.10 eV. The first polarisation lies along b and the last perpendicular to the ab plane, 90° apart.", "Up to 8 eV, the mean ε₂, smoothed by 0.1 eV, has a peak of 15 at 4.5 eV.", "Light of 589 nm lies above the direct gap, so the index there is the real part of a complex one, which we haven't tested and which can change fast with the wavelength. The mean index doesn't rise from 656 nm to 486, where it is 3.86 and 3.73, so it has no Abbe number.", "Sunlight (AM1.5G) offers 39.8 mA/cm² above the band gap of 1.20 eV, of which a film 500 nm thick on a mirror, with no reflection at its front, absorbs 30.1 by direct transitions. With only the radiative loss of a perfect absorber with that gap, a film's efficiency would be 25.0%.", "Spin–orbit coupling, which is left out, narrows the band gap by 0.05 eV, and may move the onsets by as much.", "The remaining notes are on the crystal's structure and ground state.", "At its size, the gap in r²SCAN+rVV10 is typically 20 to 40% too narrow, by our tests, and can be under half the real one."]}, "run_times": {"this_property": ["HSE06 single point with band energies (32 atoms, 12 k-points, bands at 3 k-points): 62 s on 32 vCPUs (Intel Xeon).", "r²SCAN+rVV10 single point with independent-particle optics (32 atoms, 48 k-points, 24-point k-mesh for the optics, 415 bands, k·p interpolation between the k-points): 70 s on 16 vCPUs (AMD EPYC).", "r²SCAN+rVV10 single point with independent-particle optics (32 atoms, 48 k-points, 1 k-point for the optics, 89 empty bands): 1.7 min on 16 vCPUs (Intel Xeon).", "Together these used 79 vCPU-minutes."]}}